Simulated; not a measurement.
{"formula": "Na2MnCl6", "space_group": "R-3", "property": "band gap", "method": {"name": "HSE06, without phonons or spin–orbit coupling", "program": "dft", "known_error": "In our tests on 44 magnetic insulators of 3d metals, HSE06 missed the measured gap, mostly an edge of absorption, by 0.7 eV on average, and was usually too wide."}, "notes": ["The least direct gap is taken within one spin.", "Coordinates of k are in the reciprocal axes of the conventional cell.", "The remaining notes are on the crystal's structure and ground state.", "r²SCAN+U+rVV10 can choose the wrong magnetic order, or give one to a crystal that really has none."], "values": {"band_gap_eV": 1.96, "gap_type": "indirect", "valence_top_at": "Γ", "conduction_bottom_at": "zone-boundary point k = (0, 0.5, 1)", "least_direct_gap_eV": 2.28, "least_direct_gap_at": "zone-boundary point k = (0, 0.5, 1)", "sizes_of_the_largest_moments_within_atomic_spheres_μB": {"Mn": 3.2}}, "structure": {"cell": {"a": 6.613, "c": 16.183}, "sites": [["Na", "6c", 0, 0, 0.299], ["Mn", "3a", 0, 0, 0], ["Cl", "18f", 0.0541, 0.307, 0.0818]], "relaxed_in": "r²SCAN+U+rVV10 (U = 1.7 eV on Mn)", "starting_structure": "a calculated one, made by putting other elements into a structure from the Materials Project or the Crystallography Open Database and relaxing it with the learned potential PET-OMat"}, "ground_state": {"method": "r²SCAN+U+rVV10", "program": "dft", "energy_above_hull_meV_per_atom": 14, "band_gap_eV": 1.21, "magnetic_order": "ferromagnetic"}, "notes_on_the_results": {"notes": ["Both edges belong to the majority spin.", "The remaining notes are on the crystal's structure and ground state.", "The crystal lies 14 meV per atom above another structure of this formula, one from Alexandria in space group P2_1/c."]}, "run_times": {"this_property": ["HSE06 single point with band energies (9 atoms, 50 k-points, bands at 3 k-points, spin-polarised): 19 s on 16 vCPUs (AMD EPYC)."]}}